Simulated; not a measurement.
{"formula": "ZnSeO3", "space_group": "Pnma", "property": "point defect", "of": {"defect": "Co on Zn's site"}, "method": {"name": "HSE06 supercell at one k-point, with the atoms held where r²SCAN left them after a search in PBEsol, and corrected for its size", "program": "VASP 6.6.1, with our DFT code for the band gap and the permittivities, and pydefect 0.10.1 for the correction", "known_error": "Twelve levels of V to Ni in five semiconductors, none an oxide or halide, lay 0.2 eV too near the valence band on average and up to 0.75."}, "notes": ["Charges from +3 to −1 were calculated, in a supercell of 80 atoms whose images lie 10.1 Å apart. There, at one mean-value k-point, away from Γ, VASP relaxed 26 defect structures with PBEsol, and then, with r²SCAN, the best at each charge that the defect held. A relaxation stops, often at its first step in the second functional, once it is predicted to gain under 4 meV more in the first or 8 meV in the second, and that gain is counted. One that runs out of steps may have up to 50 meV left. The size correction (after Kumagai and Oba) uses a static permittivity of 10 to 21 by axis.", "VASP then ran HSE06 on four of the defect's structures and on the perfect cell, with the atoms held. Those are the states that were stable in r²SCAN or might become so, with any other spin that lay lowest in PBEsol but that neither of the two could hold, and the hybrid hasn't tested any other charge. The valence-band top is the perfect cell's highest level, moved by r²SCAN's step from its k-point to the true top, and the gap of 5.2 eV is HSE06's by our DFT code.", "Where Co has a partly filled d or f shell, its levels are less sure, since its structures and spins come from semilocal functionals, and a hybrid too can misplace such a shell.", "Only the nearest neighbours are listed, so longer bonds may be left out.", "The remaining notes are on the crystal's structure and ground state.", "A real form can lie above another if it is made at high pressure or temperature. DFT can also misrank two forms, as r²SCAN puts rutile above anatase, and hcp Co above bcc.", "The gap in r²SCAN is typically 20 to 30% too narrow, by our tests."], "caution": "Some of these results are doubtful; see the notes after them.", "structure": {"cell": {"a": 5.929, "b": 7.661, "c": 5.046}, "sites": [["Zn", "4a", 0, 0, 0], ["Se", "4c", 0.0271, 0.25, 0.484], ["O", "4c", 0.0743, 0.25, 0.8203], ["O", "8d", 0.1878, 0.0777, 0.3679]], "relaxed_in": "r²SCAN", "starting_structure": "a calculated one from the Materials Project"}, "values": {"host_band_gap_eV": 5.18, "stable_charges": [1, 0, -1], "transition_levels": [{"charges": "+1/0", "above_valence_band_eV": 0.57, "below_conduction_band_eV": 4.61}, {"charges": "0/-1", "above_valence_band_eV": 4.3, "below_conduction_band_eV": 0.87}]}, "ground_state": {"method": "r²SCAN", "program": "our DFT code", "energy_above_hull_meV_per_atom": 44, "magnetic_order": "none"}, "notes_on_the_results": {"notes": ["As the Fermi level rises through the gap, the defect's charge goes from +1 to 0, then −1. (+1/0) lies 0.57 eV above the valence-band top and 4.61 eV below the conduction-band bottom. (0/−1) lies 4.30 eV above the valence-band top and 0.87 eV below the conduction-band bottom.", "Counting from the valence-band top, the study from r²SCAN's energies, in the same gap, has (+2/+1) at 0.36 eV; (+1/0) at 1.07 eV; (0/−1) at 3.80 eV.", "At a charge of +1, with four unpaired electrons and 81% of the atoms' spin on one Co, it has 6 O at 1.90 to 2.19 Å, where Zn had 6 O at 2.06 to 2.25 Å. At a charge of 0, with three unpaired electrons and 93% of the atoms' spin on one Co, it has 6 O at 2.04 to 2.23 Å, where Zn had 6 O at 2.06 to 2.25 Å. At a charge of −1, with two unpaired electrons and 95% of the atoms' spin on one Co, it has 6 O at 2.10 to 2.33 Å, where Zn had 6 O at 2.06 to 2.25 Å.", "In r²SCAN another spin lay about as low at a charge of +1. The hybrid may not have been run with that spin, so such a charge may be more stable than it seems here.", "HSE06 often makes so wide a gap too narrow, by a few tenths of an eV or, in the widest, by over 2 eV, so levels may lie further from one edge or both than is given, and one just inside the true gap may be missed.", "The remaining notes are on the crystal's structure and ground state.", "The crystal lies 44 meV per atom above another structure of this formula, a measured one (COD 9017370) in space group Pbca."]}, "run_times": {"this_property": ["Our DFT code, r²SCAN single point (20 atoms, 54 k-points): 9 s on 4 vCPUs (Intel Xeon 6975P-C).", "Our DFT code, HSE06 single point with band energies (20 atoms, 24 k-points, bands at 3 k-points): 77 s on 16 vCPUs (Intel Xeon).", "Our DFT code, r²SCAN single point with band energies (20 atoms, 96 k-points, bands at 4 k-points): 12 s on 4 vCPUs (Intel Xeon).", "Our DFT code, r²SCAN DFPT Γ-point phonons, permittivity and Born charges with their ground state (20 atoms, 54 k-points, further k-points of its own for the field's response): 56 s on 16 vCPUs (AMD EPYC).", "pydefect, finite-size charge corrections, 33 runs: 2 to 3 s each on 4 vCPUs (AMD EPYC), summing to 78 s.", "Its runs, timed or not, include those on the perfect crystal, and the semilocal search for the defect's structures."]}}